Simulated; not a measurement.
{"material": "P-62m Pd₂Si(0001) on P6₃/mmc Pt₂Si₃(0001)", "family": "joints between two conductors", "design": {"substrate": "Pt2Si3", "film": "Pd2Si", "fit": 1}, "method": "One abrupt interface between two stoichiometric slabs in vacuum, at 0 K, with the film strained to the substrate. Indices are on the axes of each space group's standard setting. Each crystal was relaxed beforehand in r²SCAN+rVV10 in VASP. The learned potential PET-MAD ranked its faces and endings, and with D3 chose the arrangement, and but for magnetic metals and some other magnets set the film's thinning and inner displacements and each slab's far face, which DFT holds as they are. r²SCAN+rVV10 in our DFT code (PAW, 480 eV, dipole correction) relaxed up to 6 Å on each side of the interface, and the same atoms of each slab alone, for up to three pairs of endings. The values are those of the pair with the highest work of separation less the cost of its two cuts, which is the potential's less what the bare slabs gain in DFT.", "check_against_measurements": {"summary": "The works were compared with published values for 30 pairs. The 6 pairs of solid elements, whose values rest on estimated surface energies, were 0.27 J/m² off (root mean square), but the 24 of a metal on a carbide, nitride or boride, mostly measured as liquid drops and then raised by 28% (the median by which the solid metals' calculated surface energies exceed their liquids' measured surface tensions), were 1.3 J/m² too high on average, and their differences hardly beat predicting none (1.15 against 1.26 J/m²). The work functions of 41 faces, nearly all of elements, were 0.31 eV off, and 0.11 eV too low on average. Works between other compounds, and the distance, are unchecked. About a fifth of the library was added after this comparison: most of its magnets, ordered alloys and semimetals, every crystal of over 24 atoms, and those with Pr, Nd or a noble gas.", "properties": {"work of separation": {"bar": "missed, with an error in a change of 1.18 J/m², against a bar of 0.45 and 1.44 for predicting no change", "least_change_taken_as_resolved": "1.45 J/m²"}, "contact potential": {"bar": "missed, with an error in a change of 0.41 eV, against a bar of 0.30 and 0.82 for predicting no change", "least_change_taken_as_resolved": "0.45 eV"}}}, "warnings": ["Nothing tests how far the two crystals would react in time, or whether this interface could be grown. Other faces, endings or oxygen contents can give very different values."], "caution": "Some of these results are doubtful; see the notes after them.", "substrate": {"formula": "Pt2Si3", "space_group": "P6_3/mmc", "lattice_lengths_A": [3.903, 3.903, 12.003], "face": "(0001)", "cells_in_the_ending": 1, "outer_planes_before_relaxing": "Pt, Si at 0.9 Å, Si at 2.4 Å", "on_the_relaxed_bare_face": "each element's outermost atom lies at a depth of 0.0 Å for Pt and 0.4 Å for Si", "bare_work_function_eV": 4.65}, "film": {"formula": "Pd2Si", "space_group": "P-62m", "lattice_lengths_A": [6.466, 6.466, 3.492], "face": "(0001)", "cells_in_the_ending": 1, "outer_planes_before_relaxing": "Pd₃Si₂, Pd₃Si at 1.7 Å", "on_the_relaxed_bare_face": "each element's outermost atom lies at a depth of 0.0 Å for Pd and 0.3 Å for Si", "note": "The lattice lengths are the unstrained crystal's, and the bare levels the strained film's.", "bare_work_function_eV": 4.58}, "fit": "1 cell of Pd₂Si(0001) on 3 of Pt₂Si₃(0001), with [1-210] along [1-100], in 39.6 Å² and 66 atoms; the film is strained by +4.5% and +4.5% in the plane and −9.0% along its normal", "values": {"work_of_separation_J_per_m2": 2.85, "shortest_distance_across_A": 2.51, "contact_potential_eV": -0.07}, "standard_errors": {"contact_potential_eV": 0.32, "shortest_distance_across_A": 0.12}, "definitions": {"work_of_separation_J_per_m2": "The energy to part the interface into two relaxed slabs, with the film still strained.", "shortest_distance_across_A": "The shortest distance between an atom of the substrate and one of the film.", "contact_potential_eV": "The film's work function less the substrate's, on the bare faces that join.", "standard_errors": "Rough allowances for tied endings, a field in a slab, charge in r²SCAN's bands or a semimetal's gap on the k-mesh. They aren't statistical, and leave out the method's own error."}, "search": ["the learned potential PET-MAD, with D3's dispersion, relaxed 96 placings of 6 pairs of endings, and has a work of separation of 3.11 J/m² for this one", "Pt₂Si₃ ends, before relaxing and in one cell of its face, in Pt, Si at 0.9 Å, Si at 2.4 Å", "Pd₂Si ends, before relaxing and in one cell of its face, in Pd₃Si₂, Pd₃Si at 1.7 Å"], "other_endings": ["in the same DFT with Pt₂Si₃ ending in Si, Pt at 1.4 Å, Si at 2.2 Å and Pd₂Si ending in Pd₃Si, Pd₃Si₂ at 1.7 Å, which ranks 0.00 J/m² behind: contact potential +0.56 eV and work of separation 2.85 J/m², with a bare work function of 4.17 eV for Pt₂Si₃, a bare work function of 4.73 eV for Pd₂Si and Si–Si nearest across (its joined cell's furthest atom, of Si, moved 0.63 Å)", "in the same DFT with Pd₂Si ending in Pd₃Si, Pd₃Si₂ at 1.7 Å, which ranks 0.02 J/m² behind: contact potential +0.08 eV and work of separation 2.85 J/m², with a bare work function of 4.73 eV for Pd₂Si and Si–Si nearest across (its joined cell's furthest atom, of Si, moved 0.28 Å)", "another pair of endings ties with the first, in this ranking or in the potential's alone, so its values could have come first"], "bonding": "shortest distance across 2.51 Å (Pd–Si, the film's atom first); contacts within 1.17 times their covalent radii and 0.7 Å of both atoms' shortest: Pd–Si 7.6 per nm² at 2.51–2.52 Å, Pd–Pt 22.7 per nm² at 2.80–2.95 Å", "structure": {"cell_A": [[0.0, 6.759, 0.0], [-5.854, -3.38, 0.0], [0.0, 0.0, 35.84]], "symbols": "Si Pt Si Si Pt Si Pt Si Si Pt Si Pt Si Si Pt Si Pt Si Si Pt Si Pt Si Si Pt Si Pt Si Si Pt Pd Pd Pd Si Pd Pd Pd Si Si Pd Pd Pd Si Pd Pd Pd Si Si Pd Pd Pd Si Pd Pd Pd Si Si Pd Pd Pd Si Pd Pd Pd Si Si", "substrate_atoms": 30, "positions_from_the_learned_potential_A": [[-3.91, 0.01, 6.53], [-3.91, 2.26, 7.32], [-1.96, 1.13, 8.27], [-3.9, 2.25, 9.82], [-1.95, 1.12, 10.68], [-3.9, -0.02, 12.04], [-1.92, 1.07, 13.34], [-3.87, 2.2, 14.24], [-1.91, 1.07, 15.71], [-3.72, 2.29, 16.62], [-0.01, 0.01, 6.53], [-0.01, 2.26, 7.32], [-3.91, -2.25, 8.27], [-5.85, -1.13, 9.82], [-3.9, 4.5, 10.68], [-5.84, 3.34, 12.03], [-3.87, 4.44, 13.34], [-5.82, -1.18, 14.24], [-3.87, 4.45, 15.7], [-5.82, -1.34, 16.62], [-1.96, 3.39, 6.53], [-1.96, -1.12, 7.32], [-0.01, 4.51, 8.27], [-1.95, 5.63, 9.82], [-5.85, 1.12, 10.68], [-1.92, 3.36, 12.03], [-5.82, 1.07, 13.47], [-1.92, 5.58, 14.24], [-5.81, 1.08, 16.14], [-2.06, -1.11, 16.62], [-2.12, -1.06, 29.27], [-5.82, -1.43, 29.27], [-3.65, 2.32, 29.27], [-5.81, 1.07, 29.31], [-4.16, 0.12, 27.77], [-5.81, 2.98, 27.77], [-1.61, 3.5, 27.77], [-3.86, 4.45, 27.98], [-1.91, 1.07, 27.98], [-2.22, -1.0, 26.19], [-5.81, -1.54, 26.19], [-3.55, 2.37, 26.19], [-5.81, 1.07, 26.23], [-4.22, 0.15, 24.63], [-5.81, 2.91, 24.63], [-1.55, 3.53, 24.63], [-3.86, 4.45, 24.63], [-1.91, 1.07, 24.63], [-2.23, -1.0, 23.04], [-5.81, -1.55, 23.04], [-3.54, 2.38, 23.04], [-5.81, 1.07, 23.04], [-4.22, 0.16, 21.46], [-5.82, 2.92, 21.46], [-1.55, 3.52, 21.45], [-3.86, 4.45, 21.52], [-1.91, 1.07, 21.52], [-2.2, -1.02, 19.9], [-5.8, -1.51, 19.89], [-3.59, 2.38, 19.89], [-5.81, 1.08, 19.81], [-4.16, 0.12, 18.26], [-5.83, 2.98, 18.25], [-1.6, 3.5, 18.26], [-3.86, 4.45, 18.5], [-1.91, 1.08, 18.54]], "relaxed_positions_A": [[-3.91, 0.01, 6.53], [-3.91, 2.26, 7.32], [-1.96, 1.13, 8.27], [-3.9, 2.25, 9.82], [-1.95, 1.12, 10.68], [-3.87, -0.03, 12.08], [-1.94, 1.09, 13.39], [-3.96, 2.18, 14.32], [-1.93, 1.1, 15.77], [-3.75, 2.29, 16.7], [-0.01, 0.01, 6.53], [-0.01, 2.26, 7.32], [-3.91, -2.25, 8.27], [-5.85, -1.13, 9.82], [-3.9, 4.5, 10.68], [-5.84, 3.38, 12.08], [-3.89, 4.47, 13.39], [-5.84, -1.07, 14.31], [-3.88, 4.47, 15.77], [-5.83, -1.31, 16.7], [-1.96, 3.39, 6.53], [-1.96, -1.12, 7.32], [-0.01, 4.51, 8.27], [-1.95, 5.63, 9.82], [-5.85, 1.12, 10.68], [-1.96, 3.35, 12.08], [-5.84, 1.1, 13.33], [-1.87, 5.56, 14.32], [-5.84, 1.09, 16.84], [-2.07, -1.08, 16.7], [-2.14, -1.04, 29.5], [-5.83, -1.41, 29.5], [-3.67, 2.34, 29.5], [-5.83, 1.09, 29.54], [-4.18, 0.13, 28.01], [-5.83, 2.99, 28.0], [-1.63, 3.52, 28.0], [-3.88, 4.47, 28.21], [-1.93, 1.09, 28.21], [-2.24, -0.98, 26.42], [-5.83, -1.53, 26.42], [-3.56, 2.39, 26.42], [-5.83, 1.09, 26.46], [-4.24, 0.16, 24.86], [-5.83, 2.93, 24.86], [-1.57, 3.55, 24.86], [-3.88, 4.47, 24.86], [-1.93, 1.09, 24.86], [-2.25, -0.98, 23.28], [-5.83, -1.54, 23.28], [-3.56, 2.4, 23.28], [-5.83, 1.09, 23.28], [-4.22, 0.16, 21.65], [-5.83, 2.94, 21.66], [-1.58, 3.54, 21.66], [-3.88, 4.47, 21.75], [-1.93, 1.09, 21.75], [-2.19, -1.01, 20.06], [-5.83, -1.47, 20.06], [-3.61, 2.37, 20.06], [-5.83, 1.09, 20.02], [-4.13, 0.11, 18.42], [-5.83, 3.05, 18.41], [-1.67, 3.49, 18.41], [-3.88, 4.47, 18.71], [-1.93, 1.09, 18.71]], "largest_force_eV_per_A": 0.03}, "notes_on_the_results": {"warnings": ["The crystals have begun to react or mix, and the values include that. These atoms have lost at least half of their shortest bonds to their own crystal, and are bonded to the other: 1 Si of Pt₂Si₃ (from Si to Pd)."]}, "run_times": ["structure search with the learned potential PET-MAD and D3 (66 atoms): 216 s on 16 vCPUs (AMD EPYC).", "r²SCAN+rVV10 relaxation of a slab in our DFT code, 7 runs (30 to 66 atoms): 71 to 229 s each on 16 vCPUs (AMD EPYC, Intel Xeon).", "r²SCAN+rVV10 single point of a slab in our DFT code, 7 runs (30 to 66 atoms): 28 to 155 s each on 16 vCPUs (AMD EPYC, Intel Xeon)."]}